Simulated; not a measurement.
{"formula": "YGa2Ge2", "space_group": "P-3m1", "property": "optical response and colour of a metal", "method": {"name": "r²SCAN", "program": "dft", "known_error": "In our tests on 21 metals, its reflectance near 633 nm missed the measured one by 4 percentage points in the median, but by 19 to 28 in copper, TiN and AuAl₂, and in an earlier test by 38 in VN."}, "notes": ["The spectrum is that of independent particles, without local fields or spin–orbit coupling. The free electrons' damping isn't calculated, but taken as 0.1 eV. The transitions between bands are smeared by 0.1 eV, and their lifetimes, which would smooth peaks and dips, are left out.", "A reflectance is a flat surface's at normal incidence, and the colour is that of its mirror reflection in daylight. They and ε are means over polarisations. The film is free-standing and has that mean ε, and the sunlight is AM1.5G. The sphere is far smaller than the wavelength, and a value for a range is a mean over photon energy.", "The lowest plasmon is taken as the first energy at which ε₁ rises through zero with an ε₂ under 2, or under 5 if that zero is sharp. The strongest peak of energy loss can lie far higher. Over 8 eV ε₁ often grazes zero, so the plasmon can be many eV wide, and another zero could have counted. Its energy hasn't been tested against measurement."], "values": {"unscreened_plasma_energy_of_free_electrons_eV": 4.87, "least_unscreened_plasma_energy_over_polarisations_eV": 3.24, "polarisation_of_plasmon_and_onset": "across c", "lowest_plasmon_eV": 14.89, "interband_onset_eV": null, "reflectance_percent": {"450 nm": 54, "550 nm": 55, "633 nm": 55, "650 nm": 55}, "permittivity_at_633_nm": {"ε1": 3.0, "ε2": 23}, "interband_ε2": {"0.5 eV": 22, "0.75 eV": 17, "1 eV": 20, "1.25 eV": 26, "1.5 eV": 26, "2 eV": 22, "3 eV": 19, "5 eV": 8.6}, "colour_CIELAB": {"L*": 79, "a*": -1, "b*": 0, "C*": 1}, "sunlight_absorbed_by_an_opaque_piece_percent": 43, "daylight_through_a_10_nm_film_percent": 19, "width_of_hyperbolic_range_eV": 0.0, "absorption_of_a_small_sphere_in_water_um2_per_um3": {"400 to 700 nm": 12, "700 to 1350 nm": 4.7}, "mean_interband_ε2_from_800_to_2500_nm": 21}, "structure": {"cell": {"a": 4.336, "c": 6.464}, "sites": [["Y", "1a", 0, 0, 0], ["Ga", "2d", "1/3", "2/3", 0.3434], ["Ge", "2d", "1/3", "2/3", 0.7361]], "relaxed_in": "r²SCAN", "starting_structure": "a calculated one from the Alexandria database"}, "ground_state": {"method": "r²SCAN", "program": "dft", "energy_above_hull_meV_per_atom": 52, "magnetic_order": "none"}, "notes_on_the_results": {"notes": ["The free electrons' plasma energy is 4.87 eV (5.5 across c and 3.2 along c). The plasmon is given for light polarised across c, where the crystal conducts best. That polarisation's ε₁ first rises through zero at 1.02 eV, but with an ε₂ of 23 that is too damped to count as a plasmon. The lowest zero that is sharp, or has little loss, is the plasmon at 14.89 eV.", "Up to 8 eV, the mean ε₂ of the transitions between bands has a local peak of 26 at 1.6 eV. For light polarised across c, the ε₂ of the transitions between bands is already over 1 at 0.3 eV, the lowest energy that is looked at, so no onset is given. A clear window, in which it stays under 1 just above the plasmon, is looked for only where the plasmon lies under 5 eV.", "At 633 nm, by axis, ε is −1.6 + 26i across c and 12 + 18i along c. Depending on the polarisation, it reflects 59% across c and 47% along c, a contrast of 12 points.", "The absorption of a small sphere of it in water has no strong, clear peak between 0.5 and 5 eV, but rises to 55 μm² per μm³ by 5 eV. The sphere's plasmon needs ε₁ near −3.5 and a small ε₂.", "From 1.86 eV to 2.57 eV, ε₁ is negative for one polarisation and positive for another, and that is the widest of several such stretches. But to count as hyperbolic it has to be larger in size than ε₂ in both, and no such range is 0.05 eV wide. Within that stretch it comes nearest at 2.51 eV, where ε is −1.7 + 20i across c and 3.5 + 33i along c."]}, "run_times": {"this_property": ["r²SCAN single point with independent-particle optics (5 atoms, 700 k-points, 69 bands, k·p interpolation between the k-points): 40 s on 4 vCPUs (AMD EPYC)."]}}